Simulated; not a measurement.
{"formula": "Sr2MgCu2Zn", "space_group": "Ibam", "property": "plasma frequency and Fermi velocity", "method": {"name": "r²SCAN", "program": "The DFT code and BoltzTraP2 26.3.1", "known_error": "In our tests on 28 metals, its plasma frequencies missed the measured ones by 13% in the median and were mostly too high, most of all in the magnets Fe and FeSn, at 1.7 and 2.6 times the measured."}, "notes": ["BoltzTraP2 interpolated the bands from 5842 irreducible k-points. The sums over the Fermi surface are at 300 K, without spin–orbit coupling. The plasma frequency is Drude's, unscreened. All electrons are taken to have one mean free path λ, which isn't calculated. Correlations that make electrons heavier are left out."], "values": {"plasma_frequency_eV": 4.19, "rms_fermi_velocity_1e5_m_per_s": 5.6, "resistivity_times_mean_free_path_1e-16_ohm_m2": 17.3, "lowest_plasma_frequency_eV": 2.69, "highest_plasma_frequency_eV": 5.09, "resistivity_times_mean_free_path_along_best_axis_1e-16_ohm_m2": 12.1, "resistivity_times_mean_free_path_along_worst_axis_1e-16_ohm_m2": 36.7}, "structure": {"cell": {"a": 6.085, "b": 15.349, "c": 6.377}, "sites": [["Sr", "8j", 0.2455, 0.3336, 0], ["Mg", "4a", 0, 0, 0.25], ["Cu", "8j", 0.2327, 0.5929, 0], ["Zn", "4b", 0.5, 0, 0.25]], "relaxed_in": "r²SCAN", "starting_structure": "a calculated one from the Alexandria database"}, "ground_state": {"method": "r²SCAN", "program": "dft", "energy_above_hull_meV_per_atom": 76, "magnetic_order": "none"}, "notes_on_the_results": {"notes": ["The plasma frequency is 5.09 eV along c, 4.42 along a and 2.69 along b, with a root mean square of 4.19. On their own k-mesh, these sums have 0.53 states per eV and atom at the Fermi level.", "The resistivity times λ is 12.1 × 10⁻¹⁶ Ω m² along c, 15.8 along a and 36.7 along b, with a harmonic mean of 17.3."]}, "run_times": {"this_property": ["r²SCAN single point with band energies, 16 runs (12 atoms, 147 k-points): from 11 s (bands at 50 k-points) to 55 s (bands at 1,118 k-points) on 16 vCPUs, summing to 9.8 min.", "BoltzTraP2, band interpolation and Boltzmann transport, 5 runs (12 atoms, 7 bands): from 3 s (50 irreducible k-points) to 26 s (2,236 irreducible k-points) on 4 vCPUs (Intel Xeon), summing to 45 s.", "BoltzTraP2, band interpolation and Boltzmann transport (12 atoms, 7 bands, 5,842 irreducible k-points): 1.8 min on 32 vCPUs (AMD EPYC).", "Together these used 3.7 vCPU-hours."]}}